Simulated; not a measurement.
{"formula": "HfRu6Al5", "space_group": "Immm", "property": "relaxed structure and formation energy", "method": {"name": "r²SCAN", "program": "dft", "known_error": "On alloys and other crystals with few anions or none in our tests, it missed measured formation enthalpies by 0.05 eV per atom and volumes by 1.5% on average. Its competing phases and elements may have used any of our builds. Put on one zero, their energies agreed within 0.13 meV per atom in nine of ten, but about one magnetic run in fifty ended in another state."}, "notes": ["A learned potential took the relaxation's first steps, and DFT finished it. No distortion of lower symmetry was looked for, except any that an order of spins or orbitals brings, so the crystal may be unstable against one.", "The values with spin–orbit coupling rest on a further run, with no atom moved. All the others leave it out.", "The hull is built from a list of measured and predicted phases of these elements, in the same method. Most of those were relaxed by a learned potential and then loosely by DFT, which in a few left the potential's cell as it was.", "In our tests the cohesive energies of 22 transition metals missed by 0.4 eV per atom on average, and a compound carries its elements' errors in proportion.", "The states at the Fermi level are averaged over about 0.1 eV.", "A label such as Ru1 counts that element's sites, in the structure's order.", "The formation energy is relative to hcp Hf, hcp Ru and fcc Al.", "Our list of phases has no other structure of this formula, so none was compared."], "structure": {"cell": {"a": 4.291, "b": 6.062, "c": 12.826}, "sites": [["Hf", "2a", 0, 0, 0], ["Ru", "4h", 0, 0.237, 0.5], ["Ru", "8l", 0, 0.2566, 0.1708], ["Al", "2d", 0.5, 0, 0.5], ["Al", "4i", 0, 0, 0.3312], ["Al", "4j", 0.5, 0, 0.1644]], "relaxed_in": "r²SCAN", "before_relaxation": {"source": "a calculated one from the Alexandria database", "space_group": "Immm", "cell": {"a": 4.32, "b": 6.104, "c": 12.915}, "sites": [["Hf", "2a", 0, 0, 0], ["Ru", "4h", 0, 0.2367, 0.5], ["Ru", "8l", 0, 0.2576, 0.1708], ["Al", "2d", 0.5, 0, 0.5], ["Al", "4i", 0, 0, 0.3311], ["Al", "4j", 0.5, 0, 0.1636]]}}, "values": {"formation_energy_eV_per_atom": -0.745, "energy_above_hull_meV_per_atom": 0, "cohesive_energy_eV_per_atom": 5.92, "band_gap_eV": 0.0, "states_at_fermi_level_per_eV_per_atom": 0.78, "unenhanced_sommerfeld_coefficient_mJ_per_K2_per_mol_of_atoms": 1.83, "density_g_per_cm3": 9.16, "volume_Å3_per_atom": 13.9, "magnetic_order": "none", "formation_energy_with_spin_orbit_eV_per_atom": -0.745, "band_gap_with_spin_orbit_eV": 0.0, "states_at_fermi_level_with_spin_orbit_per_eV_per_atom": 0.76, "dimensions_of_bonding": 3, "is_polar": false, "nearest_neighbours_Å": {"Ru–Al": 2.58, "Hf–Ru": 2.67}, "neighbours": {"Hf": "8 Ru (4 at 2.67 and 4 at 2.69 Å) and 6 Al (4 at 3.01 and 2 at 3.03 Å)", "Ru1": "6 Al (2 at 2.58, 2 at 2.60 and 2 at 2.64 Å), 2 Hf at 2.67 Å and 6 Ru (1 at 2.87, 4 at 3.07 and 1 at 3.19 Å)", "Ru2": "7 Al at 2.58 to 2.65 Å, 1 Hf at 2.69 Å and 6 Ru at 2.95 to 3.11 Å", "Al1": "8 Ru (4 at 2.58 and 4 at 2.64 Å), 2 Hf at 3.03 Å and 4 Al at 3.05 Å", "Al2": "8 Ru (2 at 2.58 and 6 at 2.60 Å) and 6 Al (4 at 3.03 and 2 at 3.05 Å)", "Al3": "8 Ru (2 at 2.58, 2 at 2.64 and 4 at 2.65 Å), 2 Hf at 3.01 Å and 4 Al at 3.03 Å"}, "lowest_mixture_of_other_formulas": [{"formula": "RuAl", "space_group": "Pm-3m", "share_of_atoms": 0.8, "formation_energy_eV_per_atom": -0.712, "structure_is_from": "the Materials Project"}, {"formula": "Hf5Ru6Al", "space_group": "Immm", "share_of_atoms": 0.2, "formation_energy_eV_per_atom": -0.861, "structure_is_from": "Alexandria"}], "energy_above_that_mixture_meV_per_atom": -2}, "notes_on_the_results": {"notes": ["The relaxed crystal is itself among the listed phases, one from Alexandria.", "No lower state came from starting with parallel or opposed spins."]}, "run_times": {"relaxation_and_ground_state": ["The learned potential PET-MAD, first guess at the structure, which DFT may not use (12 atoms): 15 s on 4 vCPUs (AMD EPYC).", "r²SCAN single point, 9 runs (12 atoms): from 10 s (192 k-points, light settings) to 29 s (192 k-points, spin-polarised, light settings) on 4 vCPUs (AMD EPYC), summing to 3.0 min.", "r²SCAN single point, 2 runs (24 atoms, 96 k-points, spin-polarised, light settings): 17 s each on 16 vCPUs (AMD EPYC).", "r²SCAN relaxation (12 atoms, 240 k-points, 5 steps): 9 s on 16 vCPUs (AMD EPYC).", "r²SCAN single point with band energies (12 atoms, 243 k-points, bands at 220 k-points): 11 s on 16 vCPUs (AMD EPYC).", "r²SCAN single point with density of states (12 atoms, 135 k-points, 1,080-point k-mesh for the density of states): 11 s on 16 vCPUs (AMD EPYC).", "r²SCAN+SOC single point with density of states (12 atoms, 135 k-points, 1,080-point k-mesh for the density of states): 28 s on 16 vCPUs (AMD EPYC).", "Together these used 38 vCPU-minutes."]}}